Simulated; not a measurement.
{"formula": "SnSeS", "space_group": "Pmn2_1", "property": "Mössbauer parameters", "of": {"nucleus": "119Sn"}, "method": {"name": "r²SCAN+rVV10", "program": "dft", "known_error": "In our tests its isomer shifts missed 27 measured ones by 0.12 mm/s on average, and its splittings were typically a quarter off, and too large for tin(II)."}, "notes": ["The parameters are for atoms at rest. Velocities are for the γ ray of 23.87 keV. The splitting has the sign of eQVzz, for the excited level's tabulated quadrupole moment Q of −132 mb (Stone, IAEA, INDC(NDS)-0833, 2021). A site's number counts its element's sites in the structure's order.", "The isomer shift is against CaSnO₃ or SnO₂, from the density at the nucleus by a straight line that is fitted to the measured shifts of 27 sites. How well it ranks similar crystals hasn't been tested.", "Spin–orbit coupling is left out, which can move the gradients at and beside Sn. In our tests it moved some heavy elements' by next to nothing, and Bi's in Bi₂Se₃ by over half.", "Where the asymmetry is near 1, the signs and Vzz's axis say little."], "caution": "The crystal's structure or ground state is in some doubt; see the notes after the results.", "structure": {"cell": {"a": 3.747, "b": 6.474, "c": 12.253}, "sites": [["Sn", "2a", 0, 0.0751, 0.0003], ["Sn", "2a", 0, 0.4183, 0.5], ["Se", "2a", 0, 0.4114, 0.1304], ["Se", "2a", 0, 0.7552, 0.3696], ["S", "2a", 0, 0.0884, 0.6178], ["S", "2a", 0, 0.7459, 0.8824]], "relaxed_in": "r²SCAN+rVV10", "starting_structure": "a calculated one from the Open Quantum Materials Database"}, "values": {"sites": {"Sn1": {"isomer_shift_mm_per_s": 1.23, "quadrupole_splitting_mm_per_s": -0.06, "Vzz_1e21_V_per_m2": 0.67, "asymmetry": 0.82, "Vzz_axis": "at 71° to its shortest bond (to S)"}, "Sn2": {"isomer_shift_mm_per_s": 1.23, "quadrupole_splitting_mm_per_s": -0.05, "Vzz_1e21_V_per_m2": 0.58, "asymmetry": 0.81, "Vzz_axis": "at 72° to its shortest bond (to S)"}}, "mean_isomer_shift_mm_per_s": 1.23}, "ground_state": {"method": "r²SCAN+rVV10", "program": "dft", "energy_above_hull_meV_per_atom": 5, "magnetic_order": "none"}, "notes_on_the_results": {"notes": ["By Löwdin's projections, Sn1's valence shell holds 1.22 s and 2.04 p electrons, of which the p orbital along the axis of Vzz holds 0.67 electrons, and the two across it 0.68 each on average; Sn2's valence shell holds 1.22 s and 2.04 p electrons, of which the p orbital along the axis of Vzz holds 0.68 electrons, and the two across it 0.68 each on average. These counts move charge from anions to cations, so they compare only between sites with like neighbours, and to about 0.03 electron. In our tests an imbalance of under 0.2 electron followed the gradient poorly. In a few test crystals an s electron was worth about +3.6 mm/s of shift, and a p electron −0.4.", "The remaining notes are on the crystal's structure and ground state.", "At its size, the gap in r²SCAN+rVV10 is typically 20 to 40% too narrow, by our tests, and can be under half the real one."]}, "run_times": {"this_property": ["r²SCAN+rVV10 single point with electric field gradients (12 atoms, 150 k-points): 60 s on 4 vCPUs (Intel Xeon).", "r²SCAN+rVV10 single point (12 atoms, 150 k-points): 40 s on 4 vCPUs (Intel Xeon).", "Together these used 6.7 vCPU-minutes."]}}